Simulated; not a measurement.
{"formula": "CsGeBr3", "space_group": "R3m", "property": "the gap's shift by zero-point motion and by warming, and its slope", "method": {"name": "the gap with temperature, starting from the crystal as relaxed in r²SCAN+rVV10", "program": "VASP 6.6.1; our DFT code; the learned potential PET-OMAD", "settings": {"functional": "r2SCAN"}, "run_in": "r²SCAN", "in_general": "Second-order perturbation theory (Allen, Heine and Cardona, non-adiabatic) shifts the ground state's band edges by PBEsol's or r²SCAN's harmonic phonons, corrected for long polar waves. Thermal expansion comes from a learned potential, which relaxes the crystal itself, and its effect from the ground state's method. Anharmonicity, spin–orbit coupling and excitons are omitted. PBE's zero-point shifts mostly lie within 25% of measured ones (Miglio and others, 2020), and slopes are usually too gentle. A run that names no functional takes r²SCAN where the tool allows that for the crystal, and otherwise PBEsol. In our tests on 15 crystals, r²SCAN's zero-point shifts were 40% over measured ones at the median. PBEsol's shifts are ABINIT's or Quantum ESPRESSO 7.5's, with our own pseudopotentials. r²SCAN's are VASP's, from displaced supercells. Our scripts join the sums and work out α, the expansion, supercells' force constants and, outside ABINIT, the longest waves."}, "caution": "Some of these results are doubtful; see the notes after them.", "structure": {"cell": {"a": 7.827, "c": 9.849}, "sites": [["Cs", "3a", 0, 0, 0], ["Ge", "3a", 0, 0, 0.4767], ["Br", "9b", 0.1606, 0.8394, 0.3423]], "relaxed_in": "r²SCAN+rVV10", "starting_structure": "a calculated one from the Materials Project"}, "values": {"zero-point_shift_of_the_gap_with_r²SCAN's_phonons_in_meV": null, "shift_of_the_gap_at_300_K_from_the_static_crystal's_with_r²SCAN's_phonons_in_meV": null, "change_of_the_gap_with_temperature_near_300_K_with_r²SCAN's_phonons_in_meV/K": null, "change_of_the_gap_with_temperature_near_300_K_at_a_fixed_lattice_with_r²SCAN's_phonons_in_meV/K": null, "zero-point_shift_of_the_gap_at_a_fixed_lattice_with_r²SCAN's_phonons_in_meV": null, "shift_of_the_gap_at_300_K_at_a_fixed_lattice_with_r²SCAN's_phonons_in_meV": null, "band_gap_at_300_K_with_r²SCAN's_phonons_in_eV": null, "Fröhlich_coupling_α_of_the_more_strongly_coupled_carrier_with_r²SCAN's_phonons": null}, "notes_on_the_results": {"notes": ["The gap with temperature, by the non-adiabatic theory of Allen, Heine and Cardona in VASP, with r²SCAN's electrons and harmonic phonons in the ground state's own cell: not settled. The phonons were calculated in one supercell, of 40 atoms and with one wave vector for its electrons, and interpolated to a mesh of 20×20×20, with a correction for longer polar waves. Halving that mesh moves the shifts at 0 and 300 K by 31 and 5 meV, and the slope by 0.11 meV/K, which is too much to trust them. What was calculated follows, but may be far off, and counts as no value. Between the ground state's band edges this calculation has a gap of 1.22 eV.", "At a fixed lattice, zero-point motion moves the valence edge (at the zone-boundary point k = (0, 0, 1.5)) by +20 meV and the conduction edge (at the zone-boundary point k = (0, 0, 1.5)) by −51, and so the gap by −70. At 300 K these are −73, −121 and −48 meV.", "For comparison, the long-range field of polar phonons alone would bind a hole by 24 meV (α = 1.2, with ⟨√m⟩² = 0.13 electron masses), and an electron by 32 meV (α = 1.6, with ⟨√m⟩² = 0.22 electron masses). That is Fröhlich's αħω, with ε∞ = 5.1, ε₀ = 13.8 and a mean polar phonon of 20 meV. The Born charges and ε∞ are by perturbation theory in our DFT code, with r²SCAN.", "The phonons' mean energy is 10 meV. The atoms' root mean square displacements along one axis at 0 and 300 K are, in pm: Ge 4.9 and 13.7; Br 6.0 and 19.0; Cs 5.9 and 20.8.", "The thermal expansion is left out, since in the learned potential PET-OMAD, which relaxes the structure in place of DFT, some modes change so steeply with strain that the approximation fails by 300 K, as it does near a soft mode or in a very anharmonic crystal. Taken at face value it gives a mean linear coefficient of 52.6 × 10⁻⁶/K.", "Without the expansion there are no totals. At a fixed lattice, the gap changes by +0.002 meV/K near 300 K. None of these shifts is settled.", "The phonons were calculated in one supercell, of 40 atoms and with one wave vector for its electrons, and interpolated to a mesh of 20×20×20, with a correction for longer polar waves. Halving that mesh moves the shifts at 0 and 300 K by 31 and 5 meV, and the slope by 0.11 meV/K, which is too much to trust them. The sum's broadening, of 20 meV, makes the polar phonons' part of the slope a tenth or two too steep. The interpolation has the atoms' dipoles but not their quadrupoles, which overstates the piezoelectric coupling to sound, and can steepen the gap's fall by a few hundredths of a meV/K. Br and Cs move so far that anharmonicity, which is left out, probably matters at 300 K."]}, "run_times": {"this_calculation": ["Our DFT code, r²SCAN single point (5 atoms, 128 k-points): 5 s on 4 vCPUs (AMD EPYC).", "Our DFT code, r²SCAN DFPT permittivity and Born charges with their ground state (5 atoms, 128 k-points, 686-point k-mesh for the density and further k-points of its own for the field's response): 62 s on 4 vCPUs (AMD EPYC).", "The learned potential PET-OMAD, relaxation, and quasi-harmonic phonons in supercells (5-atom unit cell): 73 s on 4 vCPUs (AMD EPYC)."]}}